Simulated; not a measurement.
{"formula": "Y3GaSe2", "space_group": "Immm", "property": "band gap", "method": {"name": "HSE06, without phonons or spin–orbit coupling", "program": "dft", "known_error": "In our tests HSE06 closed several narrow gaps, of up to 0.3 eV, and an optical one of 0.75 eV. A zero can also be false where the real crystal has a lower symmetry."}, "notes": ["The calculation keeps the crystal's symmetry, so it could miss a gap that needs orbitals or charges to order, or atoms to pair."], "structure": {"cell": {"a": 4.021, "b": 5.82, "c": 12.647}, "sites": [["Y", "2a", 0, 0, 0], ["Y", "4i", 0, 0, 0.3369], ["Ga", "2d", 0.5, 0, 0.5], ["Se", "4j", 0.5, 0, 0.1695]], "relaxed_in": "r²SCAN", "starting_structure": "a calculated one from the Alexandria database"}, "values": {"band_gap_eV": 0.0}, "ground_state": {"method": "r²SCAN", "program": "dft", "energy_above_hull_meV_per_atom": 2, "band_gap_eV": 0.0, "magnetic_order": "none"}, "run_times": {"this_property": ["HSE06 single point with band energies (6 atoms, 135 k-points, bands at 8 k-points): 2.1 min on 16 vCPUs (AMD EPYC)."]}}